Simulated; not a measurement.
{"formula": "AgTcH2Cl8", "space_group": "P-1", "property": "magnetic ground state among collinear orders", "method": {"name": "r²SCAN+rVV10", "program": "dft", "known_error": "On insulators without a U in our tests, it told rightly whether a magnet has a net moment or is an antiferromagnet in 124 of 135, missed measured ordered moments by 0.4 μB on average, and gave an order to 9 of 22 that really have none. Its competing phases and elements may have used any of our builds. Put on one zero, their energies agreed within 0.13 meV per atom in nine of ten, but about one magnetic run in fifty ended in another state."}, "notes": ["The moments are spins alone, and a site's is that within a sphere whose radius is about 0.4 of its atom's shortest bond. That holds only a third to three quarters of a 4d or 5d ion's spin.", "A label such as Cl1 counts that element's sites, in the structure's order.", "Without a U, the gap in r²SCAN+rVV10 of a compound with moments on an open d shell can be several times too narrow."], "caution": "Some of these results are doubtful; see the notes after them.", "structure": {"cell": {"a": 5.764, "b": 6.212, "c": 7.458, "alpha": 92.9, "beta": 88.4, "gamma": 90.87}, "sites": [["Ag", "1a", 0, 0, 0], ["Tc", "1b", 0, 0, 0.5], ["H", "2i", 0.259, 0.318, 0.2277], ["Cl", "2i", 0.2274, 0.813, 0.2818], ["Cl", "2i", 0.2353, 0.8711, 0.7234], ["Cl", "2i", 0.245, 0.3064, 0.4749], ["Cl", "2i", 0.2671, 0.3149, 0.0415]], "relaxed_in": "r²SCAN+rVV10", "starting_structure": "a calculated one from the Alexandria database"}, "values": {"magnetic_order": "antiferromagnetic", "kind_of_order_is_decided_in_this_method": true, "net_moment_μB_per_formula_unit": 0.0, "site_moments_μB": {"Ag": [0.31, -0.31], "Tc": [1.9, -1.9], "Cl1": [0.07, -0.07], "Cl2": [0.06, -0.06]}, "list_of_orders": [{"order": "parallel spins on Tc with Ag opposed", "energy_meV_per_magnetic_atom": 0}, {"order": "the ground state's order (spins opposed in none of the Tc–Tc pairs at 5.75 Å, all at 6.21 Å and none at 7.46 Å)", "energy_meV_per_magnetic_atom": 0.1}, {"order": "spins opposed in all of the Tc–Tc pairs at 5.75 Å, none at 6.21 Å and none at 7.46 Å", "energy_meV_per_magnetic_atom": 17.2}, {"order": "spins opposed in all of the Tc–Tc pairs at 5.75 Å, all at 6.21 Å and none at 7.46 Å", "energy_meV_per_magnetic_atom": 19.8}]}, "ground_state": {"method": "r²SCAN+rVV10", "program": "dft", "energy_above_hull_meV_per_atom": 21}, "notes_on_the_results": {"notes": ["By their coarse meshes of k-points, the list's energies can be several meV off.", "Spins are parallel out to 5.76 Å, and opposed in all of the Tc–Tc pairs at 6.21 Å and in none at 7.46 Å. The spins form alternating (010) layers, 6.2 Å apart.", "This is the lowest state found from 20 collinear starts. The list's distances and energies, per Tc, are from rougher runs with fewer k-points, on the structure relaxed from parallel spins. With the two compared states relaxed and with the full k-points, this state lies 2.8 meV per Tc below the state whose large Tc spins are parallel. The list leaves out further states, from +49 up."]}}